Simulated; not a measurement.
{"formula": "RbCoOsP2", "space_group": "I-4m2", "property": "plasma frequency and Fermi velocity", "method": {"name": "r²SCAN", "program": "The DFT code and BoltzTraP2 26.3.1", "known_error": "In our tests on 28 metals, its plasma frequencies missed the measured ones by 13% in the median and were mostly too high, most of all in the magnets Fe and FeSn, at 1.7 and 2.6 times the measured."}, "notes": ["BoltzTraP2 interpolated the bands from 1223 irreducible k-points. The sums over the Fermi surface are at 300 K, without spin–orbit coupling. The plasma frequency is Drude's, unscreened. All electrons are taken to have one mean free path λ, which isn't calculated. Correlations that make electrons heavier are left out."], "values": {"plasma_frequency_eV": 2.61, "rms_fermi_velocity_1e5_m_per_s": 4.11, "resistivity_times_mean_free_path_1e-16_ohm_m2": 31.1, "lowest_plasma_frequency_eV": 0.86, "highest_plasma_frequency_eV": 3.14, "resistivity_times_mean_free_path_along_best_axis_1e-16_ohm_m2": 21.8, "resistivity_times_mean_free_path_along_worst_axis_1e-16_ohm_m2": 212}, "structure": {"cell": {"a": 3.816, "c": 13.883}, "sites": [["Rb", "2a", 0, 0, 0], ["Co", "2c", 0, 0.5, 0.25], ["Os", "2d", 0, 0.5, 0.75], ["P", "4e", 0, 0, 0.3384]], "relaxed_in": "r²SCAN", "starting_structure": "a calculated one from the Open Quantum Materials Database"}, "ground_state": {"method": "r²SCAN", "program": "dft", "energy_above_hull_meV_per_atom": 0, "magnetic_order": "none"}, "notes_on_the_results": {"notes": ["The plasma frequency is 3.14 eV in the ab plane and 0.86 along c, with a root mean square of 2.61. On their own k-mesh, these sums have 0.31 states per eV and atom at the Fermi level.", "The resistivity times λ is 21.8 × 10⁻¹⁶ Ω m² in the ab plane and 212 along c, with a harmonic mean of 31.1."]}, "run_times": {"this_property": ["r²SCAN single point with band energies, 5 runs (5 atoms, 400 k-points): from 15 s (bands at 87 k-points) to 47 s (bands at 320 k-points) on 4 vCPUs (Intel Xeon), summing to 2.2 min.", "r²SCAN single point with band energies, 2 runs (5 atoms, 400 k-points): 14 s (bands at 1,223 k-points) and 15 s (bands at 525 k-points) on 16 vCPUs (Intel Xeon).", "BoltzTraP2, band interpolation and Boltzmann transport, 4 runs (5 atoms, 6 bands): from 3 s (87 irreducible k-points) to 16 s (1,223 irreducible k-points) on 4 vCPUs (AMD EPYC), summing to 26 s.", "Together these used 18 vCPU-minutes."]}}